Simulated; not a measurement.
{"material": "amorphous SiO₂/largely crystalline HfO₂ with an oxide layer of 75% Be and 25% Y", "family": "dipole layers between amorphous silica and largely crystalline hafnia", "design": {"dopant": "Be", "codopant": "Y", "share": 25}, "added_cations_1e14_per_cm2": {"Be": 5.44, "Y": 1.81}, "method": "Learned potentials made this structure. NEP89 quenched the two films, and PET-MAD relaxed them, and then, with every mass set to 25 u, melted the middle of the stack at 5000 K, held it at 3200 K for 4.5 ps, cooled it to 1400 K in 9 ps and then to 100 K, and relaxed it. r²SCAN at 500 eV (PAW, Γ point, dipole correction) then relaxed it for up to 12 steps, towards 0.12 eV/Å. Atoms tagged 0 stayed where the potentials put them, and those tagged 2 moved as one body. The undoped stacks' and crystalline oxides' values were calculated beforehand in the DFT code, with the same PAW files. A threshold shift is the vacuum step of a blank, which is the same stack with a layer of HfO₂, less this stack's.", "check_against_measurements": "This method missed its check: for six elements, differences between mean shifts were 0.32 V off, where 0.25 was allowed and predicting no change gives 0.44. That supports a large change's direction, and not its size. The other quantities are unchecked. No measured shift was compared for Be. Measured with Y alone, in other stacks: −0.14 V for 0.1 nm of its oxide, and −0.22 V for 0.7 nm (Zheng et al., IEEE Transactions on Electron Devices, 2022).", "limits": "There is no silicon channel, gate metal or fixed charge, and the layer was put at the interface by hand. The potentials have no explicit long-range electrostatics. PET-MAD's energies favour large dipoles more than r²SCAN's do, so it probably exaggerates differences between layers. The slab's free faces can set its gap. The melt's height is fixed by an assumed volume for each oxide, which the added thickness mostly repeats.", "note": "This is one small glass. Its step scatters from glass to glass by 0.6 to 1.2 V, depending on the layer, so only the mean of many is a prediction. A state's shares are as the DFT code divides it among the atoms, and another division would give other shares.", "zero_of_the_shifts": "The blank only adds HfO₂ to HfO₂, which should shift nothing, yet its vacuum step lies 0.26 ± 0.05 V from that of the stack with no layer, for an unknown cause. So the zero of these shifts is unsure by about that much, and those from the blank were mostly more negative than the measured ones. This layer's mean shift is negative from the blank and positive from the stack with no layer, so the calculation doesn't show which way it moves a threshold.", "threshold_shift_of_all_cells_V": {"mean": -0.084, "standard_error": 0.073, "cells": 128, "mean_from_the_stack_with_no_layer": 0.18}, "r2SCAN": {"vacuum_step_hafnia_less_silica_eV": -1.153, "slab_gap_eV": 4.217, "highest_filled_state_shares": {"O": 0.93, "Si": 0.01, "Hf": 0.01, "Y": 0.01, "Be": 0.04}, "lowest_empty_state_shares": {"O": 0.41, "Si": 0.0, "Hf": 0.59, "Y": 0.0, "Be": 0.0}, "threshold_shift_V": -0.77, "largest_force_left_eV_per_angstrom": 0.049, "dopants": {"Be": {"effective_coordination_number": 3.16, "oxygen_bond_angstrom": 1.58, "share_of_its_oxygens_on_Si": 0.38, "share_of_its_oxygens_on_Hf": 0.62}, "Y": {"effective_coordination_number": 4.71, "oxygen_bond_angstrom": 2.223, "share_of_its_oxygens_on_Si": 0.5, "share_of_its_oxygens_on_Hf": 0.7}}, "Si_O_Si_bridges": 42, "oxygens_on_one_Si": 12, "O_O_bonds": 0}, "structure_from_the_learned_potentials": {"cell_angstrom": [10.5, 10.5, 28.0], "elements": "O O O O O Si O Si O O O O Si O Si O Si O Si O O O O Si O Si Si Si O Si O O O Si O Si Si O Si Si O O Si O O Si O Si O O O O O O O Si Si O O O O Si O O O O O O Si O O Si O O O O Hf O Hf Hf Hf Hf O O O O O O O Hf O O O O O O Hf O Hf Hf O O O O O O Hf O O O O Hf O Hf O O O Hf O Hf O O O O Hf O O O O O Hf Hf Hf O O Hf Hf O O Hf O Hf Hf Hf Y Be O O Y Be Be O O O Be O O Be O Be O", "tags": "11101000101010011001111111101001000111111101001000110011101000000100001011211122222121222121112122121111212211212121222222112212221211111211211211111111111111111", "positions_angstrom": [[6.173, 2.625, 10.516], [2.662, 7.768, 9.91], [6.439, 5.085, 11.274], [7.817, 4.798, 7.96], [0.879, 4.838, 11.727], [1.522, 1.25, 6.21], [5.402, 3.393, 7.703], [4.64, 0.647, 6.341], [8.865, 2.152, 15.699], [2.52, 8.545, 5.389], [4.314, 4.517, 9.761], [1.077, 5.396, 6.69], [4.268, 0.585, 9.378], [9.558, 6.74, 7.921], [8.636, 4.002, 6.804], [9.513, 1.144, 9.509], [3.622, 7.702, 11.243], [3.071, 0.876, 6.095], [10.462, 2.067, 8.563], [5.137, 7.28, 10.813], [3.699, 9.126, 11.969], [7.518, 6.778, 9.616], [5.858, 3.072, 18.584], [10.429, 4.007, 10.741], [2.513, 1.954, 13.002], [9.414, 10.298, 13.512], [3.984, 8.87, 15.467], [1.106, 8.886, 6.107], [7.702, 5.129, 16.978], [4.436, 5.568, 5.708], [0.708, 10.421, 5.647], [0.695, 3.082, 9.65], [4.964, 9.688, 5.707], [10.241, 6.297, 6.502], [1.336, 2.779, 5.604], [6.176, 1.13, 11.134], [5.357, 3.991, 10.897], [7.695, 0.828, 11.408], [3.718, 2.082, 12.031], [9.176, 1.393, 11.097], [2.928, 6.579, 12.201], [9.514, 5.12, 10.017], [2.011, 4.146, 6.236], [9.407, 2.955, 11.488], [1.316, 8.785, 7.733], [4.153, 4.334, 8.188], [7.646, 10.296, 16.96], [5.995, 3.208, 6.179], [0.04, 7.7, 5.724], [4.352, 5.691, 7.329], [9.973, 0.484, 12.154], [9.89, 8.766, 13.553], [7.597, 3.036, 6.073], [9.241, 5.176, 5.835], [2.931, 10.239, 9.208], [1.698, 5.708, 12.855], [6.647, 6.694, 11.005], [9.753, 3.099, 7.545], [7.468, 7.284, 12.229], [5.626, 4.54, 5.314], [3.855, 8.33, 7.628], [4.02, 8.399, 5.998], [4.667, 7.1, 5.262], [5.421, 1.825, 5.575], [1.115, 1.322, 7.754], [5.561, 10.494, 10.181], [2.792, 3.655, 7.589], [5.012, 0.698, 7.925], [2.661, 8.774, 8.651], [3.067, 4.83, 5.194], [4.427, 3.554, 12.154], [8.626, 5.834, 8.89], [5.672, 5.66, 19.172], [5.962, 2.025, 15.743], [2.278, 2.006, 22.804], [9.13, 7.565, 15.658], [4.149, 6.861, 18.156], [3.709, 1.726, 17.634], [7.528, 8.404, 22.377], [2.277, 5.818, 21.282], [0.528, 8.405, 22.38], [0.528, 3.153, 22.38], [7.528, 6.931, 20.989], [3.537, 2.989, 15.266], [0.527, 9.655, 20.795], [0.735, 7.57, 17.189], [0.529, 1.682, 20.99], [5.779, 7.259, 22.804], [0.528, 4.405, 20.797], [6.482, 0.185, 15.389], [9.276, 9.698, 22.751], [5.017, 9.465, 14.263], [2.701, 5.764, 19.144], [8.911, 2.906, 18.504], [9.277, 2.006, 22.803], [0.148, 4.817, 16.886], [4.029, 8.404, 22.381], [7.527, 1.681, 20.989], [7.563, 3.819, 15.46], [5.777, 5.817, 21.282], [2.154, 0.331, 19.093], [2.849, 8.509, 18.419], [5.894, 0.324, 19.205], [3.671, 1.752, 10.401], [2.278, 7.257, 22.806], [5.594, 8.364, 18.504], [5.777, 0.568, 21.279], [9.278, 7.257, 22.805], [9.154, 4.694, 14.662], [4.159, 5.027, 17.145], [4.026, 4.403, 20.798], [0.29, 3.831, 18.649], [7.527, 9.654, 20.794], [4.007, 3.866, 18.761], [4.026, 9.654, 20.796], [4.644, 9.97, 16.531], [2.275, 9.699, 22.754], [2.277, 0.568, 21.28], [0.528, 6.932, 20.99], [9.278, 0.569, 21.278], [5.778, 2.008, 22.804], [5.777, 4.449, 22.756], [2.169, 3.116, 19.085], [9.138, 0.205, 19.19], [7.528, 3.153, 22.38], [4.028, 1.681, 20.991], [9.048, 8.108, 18.587], [4.027, 6.93, 20.993], [7.526, 4.404, 20.796], [2.275, 4.448, 22.757], [7.329, 4.278, 18.775], [9.278, 5.818, 21.281], [9.474, 6.541, 17.331], [9.325, 5.426, 19.147], [5.079, 1.002, 12.444], [0.449, 8.766, 15.406], [4.125, 10.198, 18.533], [9.277, 4.447, 22.753], [4.257, 7.356, 16.007], [0.825, 9.045, 18.66], [5.778, 9.699, 22.753], [7.385, 9.321, 18.767], [9.378, 1.152, 17.458], [4.028, 3.153, 22.381], [4.236, 5.042, 14.962], [2.135, 1.76, 18.215], [2.439, 4.66, 13.816], [2.417, 9.043, 15.142], [8.967, 6.7, 13.631], [10.29, 1.886, 14.974], [2.264, 3.026, 14.25], [0.685, 6.599, 13.733], [6.276, 4.733, 14.413], [7.862, 0.021, 13.971], [4.556, 9.926, 12.845], [0.206, 10.016, 17.067], [0.651, 2.05, 17.597], [4.345, 2.18, 16.221], [0.742, 3.014, 14.817], [0.007, 4.244, 15.378], [10.398, 0.337, 14.722]]}, "structure_after_r2SCAN": {"cell_angstrom": [10.5, 10.5, 28.0], "elements": "O O O O O Si O Si O O O O Si O Si O Si O Si O O O O Si O Si Si Si O Si O O O Si O Si Si O Si Si O O Si O O Si O Si O O O O O O O Si Si O O O O Si O O O O O O Si O O Si O O O O Hf O Hf Hf Hf Hf O O O O O O O Hf O O O O O O Hf O Hf Hf O O O O O O Hf O O O O Hf O Hf O O O Hf O Hf O O O O Hf O O O O O Hf Hf Hf O O Hf Hf O O Hf O Hf Hf Hf Y Be O O Y Be Be O O O Be O O Be O Be O", "tags": "11101000101010011001111111101001000111111101001000110011101000000100001011211122222121222121112122121111212211212121222222112212221211111211211211111111111111111", "positions_angstrom": [[6.256, 2.541, 10.445], [2.708, 7.724, 9.88], [6.502, 5.006, 11.176], [7.817, 4.798, 7.96], [0.79, 4.848, 11.838], [1.522, 1.25, 6.21], [5.402, 3.393, 7.703], [4.64, 0.647, 6.341], [9.206, 1.762, 15.543], [2.52, 8.545, 5.389], [4.327, 4.457, 9.768], [1.077, 5.396, 6.69], [4.317, 0.527, 9.37], [9.558, 6.74, 7.921], [8.636, 4.002, 6.804], [9.519, 1.124, 9.481], [3.661, 7.629, 11.218], [3.071, 0.876, 6.095], [10.462, 2.067, 8.563], [5.203, 7.236, 10.851], [3.696, 9.05, 11.949], [7.558, 6.796, 9.635], [6.301, 2.62, 18.397], [10.429, 3.974, 10.772], [2.61, 1.758, 12.875], [9.682, 9.945, 13.338], [4.352, 8.495, 15.274], [1.106, 8.886, 6.107], [8.125, 4.695, 16.817], [4.436, 5.568, 5.708], [0.708, 10.421, 5.647], [0.703, 3.085, 9.655], [4.964, 9.688, 5.707], [10.241, 6.297, 6.502], [1.336, 2.779, 5.604], [6.272, 1.045, 11.074], [5.43, 3.899, 10.838], [7.774, 0.768, 11.432], [3.858, 1.962, 11.99], [9.262, 1.289, 11.091], [3.01, 6.429, 12.122], [9.492, 5.069, 10.031], [2.011, 4.146, 6.236], [9.486, 2.848, 11.524], [1.316, 8.785, 7.733], [4.153, 4.334, 8.188], [8.044, 9.908, 16.812], [5.995, 3.208, 6.179], [0.04, 7.7, 5.724], [4.352, 5.691, 7.329], [10.112, 0.282, 12.006], [10.132, 8.409, 13.284], [7.597, 3.036, 6.073], [9.241, 5.176, 5.835], [2.951, 10.223, 9.227], [1.869, 5.557, 12.9], [6.706, 6.629, 11.027], [9.753, 3.099, 7.545], [7.549, 7.094, 12.289], [5.626, 4.54, 5.314], [3.855, 8.33, 7.628], [4.02, 8.399, 5.998], [4.667, 7.1, 5.262], [5.421, 1.825, 5.575], [1.115, 1.322, 7.754], [5.634, 10.412, 10.126], [2.792, 3.655, 7.589], [5.012, 0.698, 7.925], [2.661, 8.774, 8.651], [3.067, 4.83, 5.194], [4.569, 3.439, 12.145], [8.626, 5.834, 8.89], [6.119, 5.192, 18.994], [6.295, 1.655, 15.545], [2.747, 1.533, 22.624], [9.41, 7.208, 15.53], [4.602, 6.435, 17.94], [4.116, 1.304, 17.403], [7.996, 7.93, 22.197], [2.745, 5.344, 21.102], [0.996, 7.931, 22.2], [0.996, 2.68, 22.199], [7.997, 6.457, 20.809], [3.871, 2.64, 15.046], [0.996, 9.182, 20.615], [1.137, 7.141, 16.954], [0.997, 1.209, 20.809], [6.247, 6.785, 22.623], [0.997, 3.932, 20.616], [6.822, -0.187, 15.28], [9.744, 9.224, 22.57], [5.307, 9.19, 14.062], [3.2, 5.311, 18.948], [9.354, 2.453, 18.358], [9.745, 1.533, 22.623], [0.58, 4.411, 16.735], [4.497, 7.93, 22.2], [7.995, 1.208, 20.809], [7.946, 3.451, 15.265], [6.245, 5.344, 21.101], [2.602, -0.095, 18.911], [3.286, 8.071, 18.203], [6.337, -0.147, 19.026], [3.778, 1.722, 10.359], [2.746, 6.784, 22.625], [6.066, 7.892, 18.299], [6.245, 0.095, 21.098], [9.746, 6.783, 22.624], [9.545, 4.371, 14.519], [4.642, 4.609, 16.92], [4.494, 3.93, 20.618], [0.733, 3.385, 18.472], [7.996, 9.181, 20.613], [4.458, 3.451, 18.563], [4.494, 9.18, 20.616], [5.072, 9.514, 16.379], [2.744, 9.225, 22.573], [2.745, 0.095, 21.1], [0.996, 6.458, 20.81], [9.746, 0.095, 21.098], [6.246, 1.534, 22.624], [6.245, 3.976, 22.575], [2.625, 2.688, 18.892], [9.627, -0.261, 19.005], [7.996, 2.68, 22.2], [4.496, 1.208, 20.81], [9.52, 7.668, 18.436], [4.496, 6.457, 20.813], [7.994, 3.931, 20.616], [2.743, 3.975, 22.576], [7.772, 3.813, 18.604], [9.746, 5.344, 21.1], [9.892, 6.119, 17.152], [9.782, 4.988, 18.97], [5.183, 0.884, 12.381], [0.811, 8.303, 15.147], [4.547, 9.758, 18.366], [9.745, 3.973, 22.572], [4.65, 6.966, 15.753], [1.208, 8.623, 18.436], [6.246, 9.226, 22.572], [7.829, 8.875, 18.583], [9.8, 0.72, 17.281], [4.496, 2.68, 22.2], [4.601, 4.677, 14.737], [2.571, 1.331, 18.031], [2.613, 4.435, 13.761], [2.786, 8.699, 14.993], [9.163, 6.386, 13.526], [10.609, 1.483, 14.799], [2.51, 2.727, 14.164], [1.012, 6.477, 13.919], [6.677, 4.402, 14.223], [8.149, -0.354, 13.831], [4.676, 9.781, 12.774], [0.609, 9.589, 16.859], [1.082, 1.608, 17.428], [4.689, 1.816, 16.003], [1.048, 2.623, 14.731], [0.366, 3.869, 15.26], [10.716, -0.06, 14.518]]}, "run_times": ["melt and quench of 2 cells with the learned potential PET-MAD, 64 runs (161 atoms): 2,073 to 7,025 s each on 4 vCPUs (AMD EPYC, Intel Xeon).", "r²SCAN relaxation, 128 runs (161 atoms): 112 to 794 s each on 16 vCPUs (AMD EPYC, Intel Xeon).", "HSE06 single point, 4 runs (161 atoms): 350 to 705 s each on 16 vCPUs (AMD EPYC, Intel Xeon)."]}